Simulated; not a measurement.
{"material": "amorphous SiO₂/largely crystalline HfO₂ with an oxide layer of 50% Gd and 50% Ho", "family": "dipole layers between amorphous silica and largely crystalline hafnia", "design": {"dopant": "Ho", "codopant": "Gd", "share": 50}, "added_cations_1e14_per_cm2": {"Gd": 3.63, "Ho": 3.63}, "method": "Learned potentials made this structure. NEP89 quenched the two films, and PET-MAD relaxed them, and then, with every mass set to 25 u, melted the middle of the stack at 5000 K, held it at 3200 K for 4.5 ps, cooled it to 1400 K in 9 ps and then to 100 K, and relaxed it. r²SCAN in VASP at 420 eV (PAW, Γ point, dipole correction) then relaxed it for up to 12 steps, towards 0.12 eV/Å. Atoms tagged 0 stayed where the potentials put them, and those tagged 2 moved as one body. A threshold shift is the vacuum step of a blank, which is the same stack with a layer of HfO₂, less this stack's. The learned potential is poor for open 4f shells, so it melted Y in place of Gd, and only the DFT relaxation tells the two apart. There Gd is trivalent, with its 4f electrons held in the core, so their levels are left out of the gap. The learned potential is poor for open 4f shells, so it melted Y in place of Ho, and only the DFT relaxation tells the two apart. There Ho is trivalent, with its 4f electrons held in the core, so their levels are left out of the gap. Our DFT code has no PAW file of Eu, Gd or Yb with 4f in the core, so VASP calculated these cells. The undoped ones are our DFT code's.", "check_against_measurements": "This method missed its check: for six elements, differences between mean shifts were 0.32 V off, where 0.25 was allowed and predicting no change gives 0.44. That supports a large change's direction, and not its size. The other quantities are unchecked. Measured with Gd alone, in other stacks: about −0.35 V from a cap of unknown dose, though +0.11 V without the gate's silicon overlayer (Caraveo-Frescas et al., Applied Physics Letters, 2012). No measured shift was compared for Ho.", "limits": "There is no silicon channel, gate metal or fixed charge, and the layer was put at the interface by hand. The potentials have no explicit long-range electrostatics. PET-MAD's energies favour large dipoles more than r²SCAN's do, so it probably exaggerates differences between layers. The slab's free faces can set its gap. The melt's height is fixed by an assumed volume for each oxide, which the added thickness mostly repeats.", "note": "This is one small glass. Its step scatters from glass to glass by 0.6 to 1.2 V, depending on the layer, so only the mean of many is a prediction. A state's shares are of its weight inside VASP's PAW spheres, and another division would give other shares.", "caution": "Some of these results are doubtful; see the notes after them.", "zero_of_the_shifts": "The blank only adds HfO₂ to HfO₂, which should shift nothing, yet its vacuum step lies 0.26 ± 0.05 V from that of the stack with no layer, for an unknown cause. So the zero of these shifts is unsure by about that much, and those from the blank were mostly more negative than the measured ones.", "threshold_shift_of_all_cells_V": {"mean": -0.358, "standard_error": 0.07, "cells": 127, "mean_from_the_stack_with_no_layer": -0.099}, "r2SCAN": {"vacuum_step_hafnia_less_silica_eV": -1.165, "slab_gap_eV": 3.964, "highest_filled_state_shares": {"Si": 0.0, "O": 0.9, "Hf": 0.02, "Gd": 0.07, "Ho": 0.01}, "lowest_empty_state_shares": {"Si": 0.0, "O": 0.14, "Hf": 0.85, "Gd": 0.0, "Ho": 0.0}, "threshold_shift_V": -0.701, "largest_force_left_eV_per_angstrom": 0.165, "dopants": {"Gd": {"effective_coordination_number": 5.29, "oxygen_bond_angstrom": 2.264, "share_of_its_oxygens_on_Si": 0.42, "share_of_its_oxygens_on_Hf": 0.63}, "Ho": {"effective_coordination_number": 5.18, "oxygen_bond_angstrom": 2.218, "share_of_its_oxygens_on_Si": 0.43, "share_of_its_oxygens_on_Hf": 0.71}}, "Si_O_Si_bridges": 41, "oxygens_on_one_Si": 14, "O_O_bonds": 0}, "structure_from_the_learned_potentials": {"cell_angstrom": [10.5, 10.5, 29.0], "elements": "Si O O O O Si O Si O O O O O O O O Si O O O O Si Si O Si Si Si Si O O O O O O O O O Si O O O Si Si O O O Si O Si Si Si Si O O Si O O O O O O O Si Si O O Si Si O Si O O O O O O O Hf O O O O O O Hf Hf Hf Hf Hf Hf Hf O O Hf Hf Hf Hf Hf Hf Hf Hf Hf Hf O O O O O Hf O O O Hf O O Hf O O O O O O O O O O O O O Hf O O Hf O O O O O Hf O O O O O O O Gd O Ho O O O Gd Ho Gd O Ho Gd O O O O Ho O", "tags": "00000110011001011111111110001000100000011011111001110100100101001111111022111212111212111222212111111221221221112122111222122212221122221112211211111111111111111111", "positions_angstrom": [[9.438, 1.567, 7.249], [3.667, 6.087, 7.408], [10.252, 8.343, 5.628], [7.912, 2.169, 7.402], [0.241, 3.894, 8.53], [1.248, 9.497, 10.631], [8.851, 6.151, 13.46], [0.986, 3.529, 7.156], [6.335, 0.138, 7.163], [6.742, 6.328, 11.864], [4.63, 0.25, 11.082], [3.45, 8.221, 8.932], [4.907, 9.695, 5.271], [0.552, 2.478, 11.007], [9.073, 8.654, 8.128], [2.17, 4.303, 11.946], [2.192, 6.829, 14.93], [6.289, 2.48, 11.345], [10.367, 4.965, 10.942], [0.906, 6.953, 13.92], [2.378, 9.256, 11.754], [5.282, 6.639, 11.188], [7.784, 3.019, 10.933], [1.437, 5.876, 16.151], [9.713, 4.761, 9.464], [6.342, 1.71, 7.518], [2.511, 9.424, 8.341], [1.383, 8.343, 5.832], [8.264, 0.71, 16.29], [2.467, 2.821, 7.279], [5.47, 8.047, 7.212], [5.261, 2.635, 6.702], [8.074, 3.946, 12.225], [9.355, 0.16, 6.468], [1.267, 4.969, 6.482], [10.402, 2.577, 6.393], [9.43, 6.233, 8.868], [3.481, 10.419, 5.683], [10.253, 1.352, 8.643], [1.965, 10.377, 9.479], [5.328, 6.656, 9.539], [2.72, 5.62, 6.162], [3.707, 3.889, 11.86], [8.278, 3.949, 9.67], [5.754, 1.7, 9.037], [4.732, 8.089, 11.769], [0.638, 3.866, 11.872], [7.583, 8.795, 5.883], [6.082, 9.27, 6.348], [5.087, 1.718, 10.5], [3.999, 9.544, 12.064], [9.535, 7.779, 9.463], [2.229, 6.995, 5.398], [10.477, 10.42, 11.026], [9.071, 9.065, 6.539], [2.196, 9.582, 5.113], [0.103, 3.831, 13.402], [1.453, 8.596, 7.438], [3.56, 4.339, 5.495], [8.778, 8.026, 10.848], [3.37, 10.364, 7.324], [0.621, 8.137, 9.995], [4.518, 7.212, 8.22], [3.714, 2.834, 6.182], [8.618, 1.646, 10.786], [0.255, 8.493, 18.119], [7.65, 10.318, 15.024], [7.542, 5.35, 12.888], [4.461, 5.299, 11.608], [10.136, 1.357, 10.298], [3.888, 2.807, 10.631], [3.457, 1.497, 5.252], [0.248, 9.814, 21.86], [3.752, 2.04, 22.069], [5.365, 3.911, 16.21], [2.248, 3.139, 15.778], [6.993, 1.085, 18.673], [7.25, 0.567, 23.449], [7.082, 8.624, 18.279], [7.246, 9.813, 21.862], [3.426, 5.83, 14.615], [5.537, 3.468, 19.921], [2.075, 3.409, 20.336], [5.498, 6.974, 23.88], [7.348, 4.585, 19.709], [3.75, 0.566, 23.448], [8.975, 1.85, 17.853], [7.399, 9.956, 19.713], [3.497, 4.608, 16.261], [1.999, 8.405, 22.345], [8.999, 3.158, 22.365], [8.997, 4.532, 23.834], [2.0, 1.717, 23.884], [10.226, 5.298, 14.918], [5.499, 8.404, 22.345], [0.311, 9.685, 19.707], [1.846, 1.853, 17.482], [5.512, 2.279, 17.871], [5.471, 7.326, 18.724], [3.643, 4.652, 19.686], [3.614, 9.962, 19.718], [7.248, 5.824, 23.459], [3.748, 5.824, 23.459], [5.482, 8.912, 20.218], [8.998, 6.973, 23.88], [5.497, 9.778, 23.812], [8.983, 8.631, 20.217], [1.997, 4.532, 23.834], [5.5, 3.156, 22.366], [3.975, 8.71, 18.107], [9.078, 6.361, 16.171], [2.058, 8.58, 20.192], [0.248, 5.823, 23.458], [5.257, 6.041, 20.156], [3.747, 4.564, 21.88], [0.25, 0.567, 23.448], [8.888, 9.53, 14.278], [4.028, 10.128, 13.581], [0.112, 1.365, 16.619], [0.248, 4.565, 21.878], [5.498, 4.532, 23.833], [7.249, 4.566, 21.879], [1.816, 5.697, 19.275], [0.249, 2.042, 22.069], [9.002, 9.777, 23.813], [1.998, 6.973, 23.878], [9.317, 0.482, 19.28], [3.749, 7.288, 22.063], [0.248, 7.287, 22.061], [8.999, 8.403, 22.345], [0.196, 3.088, 18.306], [7.486, 3.416, 17.923], [2.001, 3.156, 22.365], [9.0, 1.716, 23.887], [7.248, 7.287, 22.062], [7.251, 2.042, 22.07], [3.504, 3.355, 18.05], [8.891, 3.321, 20.272], [0.279, 4.41, 19.765], [5.502, 1.717, 23.887], [2.0, 9.779, 23.813], [4.395, 0.956, 18.825], [5.299, 1.38, 16.062], [3.744, 9.812, 21.86], [2.707, 8.127, 15.714], [4.1, 3.038, 13.208], [4.402, 9.706, 15.898], [9.115, 3.739, 15.576], [5.952, 2.63, 14.301], [9.204, 5.693, 19.427], [0.855, 0.984, 13.58], [6.941, 6.018, 18.139], [9.733, 1.735, 14.581], [9.629, 8.156, 12.859], [2.666, 1.473, 14.257], [2.71, 0.546, 16.264], [8.885, 7.376, 18.11], [7.378, 4.936, 16.265], [7.454, 1.13, 13.995], [4.006, 5.996, 17.812], [6.668, 4.812, 14.131], [1.796, 0.461, 19.11], [2.122, 7.417, 17.902], [6.448, 9.334, 15.375]]}, "structure_after_r2SCAN": {"cell_angstrom": [10.5, 10.5, 29.0], "elements": "Si O O O O Si O Si O O O O O O O O Si O O O O Si Si O Si Si Si Si O O O O O O O O O Si O O O Si Si O O O Si O Si Si Si Si O O Si O O O O O O O Si Si O O Si Si O Si O O O O O O O Hf O O O O O O Hf Hf Hf Hf Hf Hf Hf O O Hf Hf Hf Hf Hf Hf Hf Hf Hf Hf O O O O O Hf O O O Hf O O Hf O O O O O O O O O O O O O Hf O O Hf O O O O O Hf O O O O O O O Gd O Ho O O O Gd Ho Gd O Ho Gd O O O O Ho O", "tags": "00000110011001011111111110001000100000011011111001110100100101001111111022111212111212111222212111111221221221112122111222122212221122221112211211111111111111111111", "positions_angstrom": [[9.438, 1.567, 7.249], [3.667, 6.087, 7.408], [10.252, 8.343, 5.628], [7.912, 2.169, 7.402], [0.241, 3.894, 8.53], [1.207, 9.455, 10.614], [8.701, 6.089, 13.414], [0.986, 3.529, 7.156], [6.335, 0.138, 7.163], [6.736, 6.272, 11.718], [4.592, 0.246, 10.998], [3.45, 8.221, 8.932], [4.907, 9.695, 5.271], [0.488, 2.46, 10.975], [9.073, 8.654, 8.128], [2.096, 4.351, 11.734], [2.01, 6.839, 14.675], [6.228, 2.502, 11.313], [10.259, 4.962, 10.913], [0.704, 6.9, 13.7], [2.368, 9.202, 11.694], [5.265, 6.636, 11.119], [7.739, 2.971, 10.864], [1.288, 5.871, 15.924], [9.663, 4.745, 9.421], [6.342, 1.71, 7.518], [2.511, 9.424, 8.341], [1.383, 8.343, 5.832], [7.954, 0.732, 16.068], [2.467, 2.821, 7.279], [5.47, 8.047, 7.212], [5.261, 2.635, 6.702], [8.095, 3.877, 12.152], [9.355, 0.16, 6.468], [1.267, 4.969, 6.482], [10.402, 2.577, 6.393], [9.43, 6.233, 8.868], [3.481, 10.419, 5.683], [10.253, 1.352, 8.643], [1.931, 10.357, 9.473], [5.354, 6.643, 9.486], [2.72, 5.62, 6.162], [3.626, 3.921, 11.715], [8.234, 3.908, 9.6], [5.78, 1.705, 9.029], [4.744, 8.09, 11.709], [0.579, 3.872, 11.788], [7.583, 8.795, 5.883], [6.082, 9.27, 6.348], [5.043, 1.722, 10.45], [3.974, 9.532, 11.984], [9.51, 7.768, 9.45], [2.229, 6.995, 5.398], [10.424, 10.373, 10.971], [9.071, 9.065, 6.539], [2.196, 9.582, 5.113], [0.098, 3.808, 13.323], [1.453, 8.596, 7.438], [3.56, 4.339, 5.495], [8.716, 8.011, 10.812], [3.37, 10.364, 7.324], [0.586, 8.092, 9.988], [4.518, 7.212, 8.22], [3.714, 2.834, 6.182], [8.555, 1.586, 10.731], [-0.069, 8.525, 17.803], [7.423, 10.276, 14.811], [7.462, 5.264, 12.75], [4.405, 5.317, 11.506], [10.093, 1.316, 10.282], [3.847, 2.816, 10.508], [3.457, 1.497, 5.252], [-0.1, 9.849, 21.496], [3.404, 2.075, 21.704], [5.096, 3.901, 15.96], [1.944, 3.173, 15.538], [6.695, 1.162, 18.4], [6.903, 0.603, 23.085], [6.723, 8.671, 17.957], [6.898, 9.849, 21.498], [3.252, 5.843, 14.375], [5.201, 3.487, 19.607], [1.725, 3.445, 19.978], [5.15, 7.01, 23.516], [7.016, 4.636, 19.39], [3.402, 0.602, 23.083], [8.657, 1.912, 17.581], [7.062, 9.996, 19.377], [3.246, 4.606, 16.0], [1.651, 8.44, 21.98], [8.652, 3.194, 22.0], [8.649, 4.568, 23.47], [1.652, 1.753, 23.52], [10.086, 5.224, 14.807], [5.151, 8.44, 21.98], [-0.024, 9.735, 19.364], [1.528, 1.898, 17.228], [5.207, 2.321, 17.604], [5.144, 7.332, 18.454], [3.308, 4.68, 19.365], [3.266, 9.979, 19.397], [6.9, 5.86, 23.095], [3.4, 5.86, 23.094], [5.149, 8.92, 19.9], [8.65, 7.009, 23.516], [5.15, 9.814, 23.447], [8.641, 8.679, 19.872], [1.649, 4.568, 23.469], [5.152, 3.192, 22.001], [3.622, 8.679, 17.858], [8.974, 6.312, 16.054], [1.704, 8.613, 19.853], [-0.1, 5.859, 23.093], [4.965, 6.042, 19.869], [3.399, 4.6, 21.515], [-0.098, 0.603, 23.084], [8.717, 9.508, 14.148], [3.954, 10.162, 13.472], [-0.186, 1.348, 16.396], [-0.1, 4.601, 21.514], [5.151, 4.568, 23.469], [6.901, 4.602, 21.514], [1.49, 5.736, 18.96], [-0.099, 2.078, 21.705], [8.654, 9.812, 23.448], [1.65, 7.009, 23.514], [8.983, 0.514, 18.968], [3.401, 7.323, 21.699], [-0.1, 7.323, 21.697], [8.651, 8.439, 21.981], [-0.133, 3.17, 17.966], [7.161, 3.468, 17.637], [1.653, 3.192, 22.0], [8.652, 1.752, 23.522], [6.901, 7.323, 21.698], [6.903, 2.078, 21.706], [3.214, 3.355, 17.771], [8.564, 3.361, 19.924], [-0.061, 4.473, 19.43], [5.154, 1.752, 23.523], [1.652, 9.815, 23.449], [4.128, 0.903, 18.473], [5.056, 1.393, 15.806], [3.396, 9.848, 21.496], [2.462, 8.152, 15.459], [3.953, 3.054, 13.061], [4.2, 9.729, 15.783], [8.864, 3.712, 15.341], [5.774, 2.574, 14.102], [8.857, 5.746, 19.15], [0.663, 0.873, 13.398], [6.629, 6.078, 17.863], [9.492, 1.684, 14.33], [9.485, 8.098, 12.807], [2.478, 1.465, 14.048], [2.446, 0.597, 16.075], [8.557, 7.434, 17.854], [7.143, 4.99, 15.986], [7.218, 1.037, 13.735], [3.709, 5.988, 17.55], [6.445, 4.715, 13.866], [1.484, 0.507, 18.842], [1.783, 7.44, 17.609], [6.237, 9.269, 15.135]]}, "notes_on_the_results": {"known_limit": "Where our DFT code holds a lanthanide's 4f shell in the core, it uses pslibrary's PAW files with an added f projector. That projector was set by agreement with VASP, so a repeat in VASP isn't wholly independent. "}, "run_times": ["melt and quench of 2 cells with the learned potential PET-MAD, 64 runs (164 atoms): 2,110 to 5,670 s each on 4 vCPUs (AMD EPYC, Intel Xeon).", "r²SCAN relaxation in VASP, 128 runs (164 atoms): 1,532 to 10,243 s each on 16 vCPUs (AMD EPYC, Intel Xeon).", "HSE06 single point in VASP, 4 runs (164 atoms): 1,679 to 2,540 s each on 16 vCPUs (AMD EPYC, Intel Xeon)."]}